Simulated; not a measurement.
{"material": "Al on GaN(10-10)", "family": "contacts to nitride semiconductors", "design": {"semiconductor": "GaN", "face": "(10-10)", "contact": "Al"}, "name": "Al on GaN(10-10)", "semiconductor": "GaN", "semiconductor_face": "(10-10)", "contact": "Al", "contact_structure": "fcc", "contact_space_group": "Fm-3m", "spin": "none, so any magnetic order is left out", "terminating_element": null, "segregated_element": null, "method": "Periodic cells of alternating semiconductor and contact, each with two interfaces and its own orientation of the contact, which takes the strain. The learned potential PET-MAD chose each cell's endings and arrangement. Our DFT code then relaxed all but the semiconductor's middle in r²SCAN (PAW, 480 eV). A barrier joins r²SCAN's Fermi level to the bulk's HSE06 band edges through the electrostatic potential in that middle, with spin–orbit coupling in the valence edge. It and the interface energy are means of the cell's two interfaces. The interface energy is against the bulk semiconductor and the strained contact, whose strain energy is the learned potential's, at the chemical potentials given, which are in the middle of any range that is left free, and against the pure element for any added atoms. That with no reservoir has each cell at the potentials that favour it least, of those that the two crystals allow. A relaxation has settled once its forces are under 0.12 eV/Å and the next step promises under 0.03 eV, or once they are under 0.35 eV/Å and two steps have gained under 0.03 eV.", "check_against_measurements": {"summary": "This method failed its comparison with measurements on such contacts. Against published electron barriers of 13 contacts on GaN and AlN, it was 1.16 eV off (root mean square), though studies of n-type and p-type layers differ by more than that among themselves. Within one study, the difference between two contacts was 1.00 eV off, which is worse than the 0.42 eV of predicting none. AlGaN₂, BN, most compounds and interface energies are unchecked. That comparison came before the search was made to favour stoichiometric faces, and a rerun of most of its cases was still worse than predicting none. The calculated gaps of GaN and AlN are 3.15 and 5.61 eV, against a measured 3.43 (Liu et al., MRS Proceedings) and 6.02 (Physical Review B 82, 075208, 2010). So these values are this method's, and aren't known to be a real contact's.", "properties": {}}, "notes": ["every interface is clean and at 0 K; the search lets the outer 3 to 4 Å of each crystal mix, which for a reactive metal can take up most or all of the contact, as that may be only 11 Å thick", "the search is short and can miss the lowest arrangement, and the barriers have no image lowering or band bending", "the k-mesh is shifted to leave out the zone's centre, so states at a band's very edge aren't sampled; a negative barrier means that the Fermi level lies in the band, and its size is rough", "VASP supplied the band edges' small steps from the k-mesh to the true extrema, and the spin–orbit shift", "in choosing the cells, any more or less N than a stoichiometric face has was priced at whichever end of the semiconductor's range of chemical potentials favours it least"], "caution": "Some of these results are doubtful; see the notes after them.", "electron_barrier_eV": 0.59, "hole_barrier_eV": 2.56, "hse06_band_gap_eV": 3.15, "interface_energy_J_per_m2": -0.51, "interface_energy_with_no_reservoir_J_per_m2": -0.01, "values_are": "means over the cells", "cells_without_a_result": 0, "barrier_standard_error_eV": 0.19, "barrier_standard_error_is": "from the 0.27 eV by which such a contact's cells usually scatter", "chemical_potentials_against_the_elements_eV": {"Ga": -0.65, "N": -0.65, "Al": 0.0}, "cells": [{"contact_face": "(311)", "contact_strains_percent": [-2.2, -3.9], "area_angstrom2": 49.7, "formula": "Al39Ga46N51", "electron_barrier_eV": 0.61, "hole_barrier_eV": 2.54, "interface_energy_J_per_m2": -0.69, "rough_electron_barriers_at_the_semiconductors_upper_and_lower_faces_from_the_field_in_its_middle_eV": [0.5, 0.72], "k_mesh": [4, 4, 1], "largest_force_eV_per_angstrom": 0.095, "relaxation_settled": true, "thickest_mixed_layer_angstrom": 1.9, "contact_atoms": 39, "contact_atoms_over_3.6_angstrom_from_the_semiconductors": 22, "structure_from_the_learned_potential": {"lattice_angstrom": [[3.188, 5.194, 0.0], [-6.377, 5.194, 0.0], [2.295, 2.245, 35.44]], "species": ["Al", "Al", "Al", "Al", "Al", "Al", "Al", "Ga", "Al", "Al", "N", "Al", "N", "Ga", "Ga", "N", "N", "Al", "N", "N", "N", "Ga", "Ga", "Ga", "N", "N", "Ga", "N", "Ga", "Ga", "N", "Ga", "Ga", "Ga", "N", "N", "N", "N", "N", "Ga", "Ga", "Ga", "Ga", "N", "Ga", "N", "Ga", "N", "Ga", "N", "Ga", "N", "Ga", "N", "Ga", "N", "Ga", "N", "Ga", "N", "Ga", "N", "Ga", "N", "Ga", "N", "Ga", "N", "Ga", "N", "Ga", "N", "Ga", "N", "Ga", "N", "Ga", "N", "Ga", "N", "Ga", "N", "Ga", "N", "Ga", "N", "Ga", "N", "Ga", "N", "Ga", "Ga", "Ga", "N", "N", "N", "Ga", "N", "Ga", "N", "Ga", "N", "Al", "N", "Al", "Ga", "N", "N", "N", "Al", "N", "Al", "Al", "Al", "Al", "Al", "Al", "Al", "Al", "Al", "Al", "Al", "Al", "Al", "Al", "Al", "Al", "Al", "Al", "Al", "Al", "Al", "Al", "Al", "Al", "Al"], "cartesian_positions_angstrom": [[-4.56, 4.55, -16.0], [0.246, 4.527, -16.014], [1.221, 1.958, -15.94], [-0.704, 7.024, -15.602], [-1.297, 1.151, -14.967], [-2.224, 3.875, -14.912], [-2.969, 7.987, -14.571], [-0.005, 3.058, -13.801], [-0.022, 5.459, -12.92], [-3.138, 5.155, -12.799], [-3.064, 8.507, -12.767], [3.165, 5.227, -12.783], [-4.748, 5.788, -12.004], [-4.725, 7.77, -11.969], [-1.908, 2.636, -11.959], [-1.597, 5.89, -11.939], [1.558, 5.81, -11.916], [-1.554, 7.798, -11.876], [1.588, 3.209, -10.139], [-1.595, 3.241, -10.115], [-1.587, 8.415, -10.11], [-4.775, 5.172, -10.093], [-1.582, 5.188, -10.081], [1.577, 5.17, -10.081], [0.0, 0.618, -9.21], [-3.189, 5.824, -9.2], [-0.007, 2.574, -9.207], [-0.0, 5.829, -9.179], [-3.191, 7.778, -9.18], [0.003, 7.785, -9.161], [-0.001, 3.225, -7.374], [-3.187, 10.38, -7.345], [-3.189, 5.189, -7.338], [-0.001, 5.181, -7.332], [-3.191, 8.424, -7.362], [-3.187, 3.235, -7.347], [1.596, 5.828, -6.44], [-4.784, 5.83, -6.44], [-1.596, 5.831, -6.436], [-4.786, 7.786, -6.434], [-1.59, 2.59, -6.43], [-1.596, 7.786, -6.428], [-1.594, 5.193, -4.588], [-1.593, 3.238, -4.603], [-4.783, 5.194, -4.59], [-1.595, 8.433, -4.602], [1.595, 5.193, -4.59], [1.593, 3.237, -4.605], [-3.188, 2.599, -3.682], [0.0, 5.836, -3.682], [-3.188, 7.792, -3.682], [-3.188, 5.836, -3.682], [0.0, 2.599, -3.682], [0.0, 0.642, -3.682], [0.0, 5.196, -1.841], [0.0, 3.239, -1.841], [-3.188, 5.196, -1.841], [-3.188, 3.239, -1.841], [0.0, 0.002, -1.841], [-3.188, 8.433, -1.841], [-1.594, 2.599, -0.92], [1.594, 5.836, -0.92], [-1.594, 7.792, -0.92], [-1.594, 5.836, -0.92], [1.594, 2.599, -0.92], [-4.783, 5.836, -0.92], [1.594, 5.196, 0.92], [1.594, 3.239, 0.92], [-1.594, 5.196, 0.92], [-1.594, 3.239, 0.92], [-4.783, 5.196, 0.92], [-1.594, 8.433, 0.92], [0.0, 2.599, 1.841], [0.0, 0.642, 1.841], [-3.188, 2.599, 1.841], [0.0, 5.836, 1.841], [-3.188, 7.792, 1.841], [-3.188, 5.836, 1.841], [0.0, 0.002, 3.682], [-3.188, 8.433, 3.682], [0.0, 5.196, 3.682], [0.0, 3.239, 3.682], [-3.188, 5.196, 3.682], [-3.188, 3.239, 3.682], [1.593, 2.598, 4.582], [-4.778, 5.836, 4.61], [-1.593, 2.599, 4.583], [1.591, 5.837, 4.605], [-1.593, 7.791, 4.582], [-1.598, 5.834, 4.614], [-4.778, 5.196, 6.429], [1.596, 5.192, 6.423], [-1.601, 5.192, 6.435], [-1.59, 3.238, 6.443], [1.59, 3.235, 6.44], [-1.591, 8.431, 6.442], [-3.19, 7.788, 7.322], [-0.011, 5.834, 7.36], [0.007, 7.79, 7.324], [0.002, 0.631, 7.354], [0.0, 2.588, 7.34], [-3.176, 5.828, 7.417], [-3.197, 10.423, 9.119], [-3.202, 8.501, 9.176], [-3.25, 5.192, 9.191], [-0.01, 5.194, 9.184], [-3.171, 3.29, 9.193], [0.004, 3.23, 9.235], [1.642, 5.9, 9.959], [-1.604, 7.92, 9.98], [-4.821, 5.898, 9.976], [-4.756, 7.813, 10.023], [-1.604, 2.614, 10.062], [1.649, 5.542, 11.828], [-1.398, 5.651, 11.433], [-5.136, 5.703, 11.863], [-1.45, 8.234, 12.496], [-4.241, 8.231, 12.816], [-1.977, 2.81, 12.898], [-3.074, 5.217, 13.362], [-0.119, 4.622, 13.652], [-1.408, 6.861, 14.689], [-2.398, 9.576, 14.53], [0.121, 1.815, 14.242], [1.01, 6.252, 15.564], [-2.958, 3.676, 15.63], [-3.892, 6.253, 15.703], [1.678, 3.641, 15.618], [-0.618, 2.945, 16.832], [-1.436, 5.514, 17.081], [-2.237, 8.159, 16.929], [0.123, 0.349, 17.025], [0.935, 4.847, 18.129], [0.212, 7.494, 18.157], [-3.803, 4.876, 18.125], [-4.614, 7.478, 18.168]]}, "structure_relaxed_in_r2scan": {"lattice_angstrom": [[3.188, 5.194, 0.0], [-6.377, 5.194, 0.0], [1.824, 2.47, 35.602]], "species": ["Al", "Al", "Al", "Al", "Al", "Al", "Al", "Ga", "Al", "Al", "N", "Al", "N", "Ga", "Ga", "N", "N", "Al", "N", "N", "N", "Ga", "Ga", "Ga", "N", "N", "Ga", "N", "Ga", "Ga", "N", "Ga", "Ga", "Ga", "N", "N", "N", "N", "N", "Ga", "Ga", "Ga", "Ga", "N", "Ga", "N", "Ga", "N", "Ga", "N", "Ga", "N", "Ga", "N", "Ga", "N", "Ga", "N", "Ga", "N", "Ga", "N", "Ga", "N", "Ga", "N", "Ga", "N", "Ga", "N", "Ga", "N", "Ga", "N", "Ga", "N", "Ga", "N", "Ga", "N", "Ga", "N", "Ga", "N", "Ga", "N", "Ga", "N", "Ga", "N", "Ga", "Ga", "Ga", "N", "N", "N", "Ga", "N", "Ga", "N", "Ga", "N", "Al", "N", "Al", "Ga", "N", "N", "N", "Al", "N", "Al", "Al", "Al", "Al", "Al", "Al", "Al", "Al", "Al", "Al", "Al", "Al", "Al", "Al", "Al", "Al", "Al", "Al", "Al", "Al", "Al", "Al", "Al", "Al", "Al"], "cartesian_positions_angstrom": [[-4.248, 4.418, -15.887], [0.568, 4.397, -16.017], [1.431, 1.816, -16.013], [-0.56, 6.891, -15.322], [-0.993, 1.004, -15.052], [-1.963, 3.97, -14.851], [-3.232, 8.572, -14.635], [0.061, 3.001, -13.77], [-0.1, 5.574, -12.975], [-3.147, 5.245, -12.844], [-3.072, 8.574, -12.738], [3.163, 5.303, -12.721], [-4.732, 5.812, -11.96], [-4.721, 7.808, -11.966], [-1.975, 2.679, -12.02], [-1.644, 5.932, -11.896], [1.502, 5.838, -11.936], [-1.583, 7.834, -11.878], [1.576, 3.234, -10.116], [-1.616, 3.256, -10.126], [-1.609, 8.432, -10.087], [-4.781, 5.192, -10.093], [-1.61, 5.209, -10.091], [1.542, 5.196, -10.111], [-0.024, 0.634, -9.212], [-3.207, 5.843, -9.168], [-0.03, 2.591, -9.229], [-0.022, 5.845, -9.168], [-3.209, 7.797, -9.182], [-0.009, 7.802, -9.178], [-0.013, 3.232, -7.368], [-3.202, 10.393, -7.363], [-3.2, 5.197, -7.34], [-0.013, 5.188, -7.346], [-3.201, 8.437, -7.344], [-3.196, 3.242, -7.338], [1.585, 5.834, -6.436], [-4.798, 5.838, -6.435], [-1.604, 5.837, -6.428], [-4.798, 7.793, -6.441], [-1.599, 2.596, -6.437], [-1.604, 7.793, -6.433], [-1.595, 5.194, -4.596], [-1.594, 3.239, -4.595], [-4.785, 5.196, -4.599], [-1.595, 8.435, -4.593], [1.594, 5.195, -4.6], [1.592, 3.239, -4.597], [-3.188, 2.599, -3.682], [0.0, 5.836, -3.682], [-3.188, 7.792, -3.682], [-3.188, 5.836, -3.682], [0.0, 2.599, -3.682], [0.0, 0.642, -3.682], [0.0, 5.196, -1.841], [0.0, 3.239, -1.841], [-3.188, 5.196, -1.841], [-3.188, 3.239, -1.841], [0.0, 0.002, -1.841], [-3.188, 8.433, -1.841], [-1.594, 2.599, -0.92], [1.594, 5.836, -0.92], [-1.594, 7.792, -0.92], [-1.594, 5.836, -0.92], [1.594, 2.599, -0.92], [-4.783, 5.836, -0.92], [1.594, 5.196, 0.92], [1.594, 3.239, 0.92], [-1.594, 5.196, 0.92], [-1.594, 3.239, 0.92], [-4.783, 5.196, 0.92], [-1.594, 8.433, 0.92], [0.0, 2.599, 1.841], [0.0, 0.642, 1.841], [-3.188, 2.599, 1.841], [0.0, 5.836, 1.841], [-3.188, 7.792, 1.841], [-3.188, 5.836, 1.841], [0.0, 0.002, 3.682], [-3.188, 8.433, 3.682], [0.0, 5.196, 3.682], [0.0, 3.239, 3.682], [-3.188, 5.196, 3.682], [-3.188, 3.239, 3.682], [1.595, 2.595, 4.591], [-4.776, 5.834, 4.595], [-1.592, 2.597, 4.597], [1.592, 5.835, 4.591], [-1.593, 7.786, 4.59], [-1.597, 5.83, 4.602], [-4.766, 5.19, 6.432], [1.596, 5.188, 6.429], [-1.592, 5.186, 6.448], [-1.584, 3.229, 6.437], [1.602, 3.23, 6.423], [-1.587, 8.426, 6.421], [-3.181, 7.787, 7.337], [-0.003, 5.827, 7.35], [0.004, 7.78, 7.335], [0.011, 0.624, 7.32], [0.017, 2.584, 7.348], [-3.17, 5.821, 7.407], [-3.186, 10.429, 9.108], [-3.188, 8.499, 9.16], [-3.244, 5.191, 9.205], [0.026, 5.201, 9.224], [-3.202, 3.281, 9.164], [0.05, 3.222, 9.195], [1.682, 5.956, 9.921], [-1.613, 7.946, 10.037], [-4.819, 5.886, 9.958], [-4.739, 7.806, 10.056], [-1.583, 2.68, 10.036], [1.666, 5.664, 11.803], [-1.41, 5.55, 11.381], [-5.159, 5.651, 11.843], [-1.412, 8.126, 12.558], [-4.234, 8.272, 12.725], [-1.91, 3.018, 12.703], [-3.12, 5.332, 13.386], [-0.022, 4.686, 13.612], [-1.461, 6.855, 14.845], [-2.412, 9.591, 14.553], [0.07, 1.841, 14.119], [0.972, 6.294, 15.59], [-3.062, 3.716, 15.783], [-3.946, 6.27, 15.8], [1.663, 3.662, 15.604], [-0.666, 3.0, 16.818], [-1.563, 5.541, 17.271], [-2.322, 8.208, 17.077], [0.04, 0.399, 17.057], [0.856, 4.913, 18.193], [0.111, 7.565, 18.299], [-3.926, 4.905, 18.438], [-4.716, 7.511, 18.21]]}}, {"contact_face": "(311)", "contact_strains_percent": [1.0, -0.8], "area_angstrom2": 66.2, "formula": "Al53Ga65N71", "electron_barrier_eV": 0.57, "hole_barrier_eV": 2.58, "interface_energy_J_per_m2": -0.33, "rough_electron_barriers_at_the_semiconductors_upper_and_lower_faces_from_the_field_in_its_middle_eV": [0.72, 0.42], "k_mesh": [4, 4, 1], "largest_force_eV_per_angstrom": 0.118, "relaxation_settled": true, "thickest_mixed_layer_angstrom": 1.9, "contact_atoms": 53, "contact_atoms_over_3.6_angstrom_from_the_semiconductors": 34, "structure_from_the_learned_potential": {"lattice_angstrom": [[-6.377, 0.0, 0.0], [-3.188, -10.388, 0.0], [0.514, 0.688, 37.088]], "species": ["Al", "Al", "Al", "Al", "Al", "Al", "Al", "Al", "Al", "Al", "Al", "N", "N", "Al", "Ga", "N", "Ga", "N", "N", "N", "Al", "Ga", "N", "N", "Ga", "Ga", "N", "Ga", "Ga", "N", "Ga", "N", "N", "N", "Ga", "N", "Ga", "Ga", "N", "Ga", "Ga", "N", "Ga", "Ga", "N", "N", "N", "N", "N", "N", "Ga", "Ga", "Ga", "Ga", "Ga", "N", "Ga", "N", "Ga", "N", "Ga", "N", "Ga", "N", "Ga", "N", "Ga", "N", "Ga", "N", "Ga", "N", "Ga", "N", "Ga", "N", "Ga", "N", "Ga", "N", "Ga", "N", "Ga", "N", "Ga", "N", "Ga", "N", "Ga", "N", "Ga", "N", "Ga", "N", "Ga", "N", "Ga", "N", "Ga", "N", "Ga", "N", "Ga", "N", "Ga", "N", "Ga", "N", "Ga", "N", "Ga", "N", "Ga", "N", "Ga", "N", "Ga", "N", "Ga", "Ga", "Ga", "Ga", "N", "N", "N", "N", "N", "Ga", "N", "N", "Ga", "Ga", "Ga", "N", "Ga", "N", "Ga", "Ga", "N", "Ga", "N", "N", "Al", "N", "N", "Al", "N", "Ga", "N", "Ga", "Al", "N", "Al", "Al", "Al", "Al", "Al", "Al", "Al", "Al", "Al", "Al", "Al", "Al", "Al", "Al", "Al", "Al", "Al", "Al", "Al", "Al", "Al", "Al", "Al", "Al", "Al", "Al", "Al", "Al", "Al", "Al", "Al", "Al", "Al", "Al", "Al", "Al", "Al"], "cartesian_positions_angstrom": [[-1.865, -3.382, -15.876], [-6.318, -5.251, -15.549], [-3.03, -9.492, -15.492], [-6.815, -9.795, -15.195], [-3.473, -1.96, -14.546], [-6.131, -2.545, -14.545], [-3.391, -7.156, -14.267], [-6.247, -7.464, -14.044], [-6.403, -5.056, -12.848], [-3.196, -5.022, -12.871], [-6.362, -0.023, -12.817], [-6.413, -1.939, -12.78], [-3.176, -1.899, -12.681], [-3.185, 0.007, -12.642], [-8.076, -7.803, -12.07], [-1.611, -4.462, -11.989], [-4.616, -7.837, -11.987], [-4.797, -4.522, -11.975], [-4.741, -9.816, -11.924], [-7.999, -9.806, -11.913], [-1.6, -2.553, -11.899], [-4.8, -2.559, -11.842], [-7.975, -7.158, -10.191], [-4.775, -7.165, -10.162], [-7.978, -5.205, -10.122], [-4.784, -5.214, -10.107], [-1.588, -1.991, -10.108], [-1.578, -0.034, -10.051], [-4.796, -0.011, -10.045], [-4.794, -1.964, -10.032], [-6.381, -7.805, -9.233], [-3.191, -4.571, -9.213], [-6.383, -4.578, -9.216], [-6.372, -9.757, -9.191], [-3.178, -7.796, -9.201], [-3.192, -9.746, -9.166], [-3.18, -2.612, -9.157], [-6.39, -2.62, -9.146], [-6.378, -7.165, -7.396], [-6.38, -5.211, -7.353], [-3.188, -5.204, -7.349], [-3.186, -7.157, -7.378], [-3.187, -0.007, -7.332], [-6.378, -0.009, -7.319], [-3.185, -1.965, -7.341], [-6.382, -1.966, -7.334], [-4.786, -4.564, -6.45], [-1.594, -4.564, -6.446], [-7.969, -9.752, -6.434], [-4.785, -9.75, -6.431], [-4.784, -7.796, -6.445], [-7.967, -7.797, -6.442], [-4.782, -2.606, -6.422], [-1.596, -2.606, -6.414], [-1.594, -5.196, -4.592], [-7.97, -7.152, -4.612], [-4.783, -5.195, -4.594], [-4.784, -7.151, -4.614], [-7.97, -10.388, -4.586], [-4.783, -1.957, -4.6], [-4.783, -10.387, -4.586], [-1.595, -1.955, -4.595], [-3.188, -7.789, -3.682], [-3.188, -9.746, -3.682], [-6.377, -7.789, -3.682], [-6.377, -9.746, -3.682], [-6.377, -2.595, -3.682], [-6.377, -4.552, -3.682], [-3.188, -2.595, -3.682], [-3.188, -4.552, -3.682], [-6.377, -5.192, -1.841], [-6.377, -7.148, -1.841], [-3.188, -5.192, -1.841], [-3.188, -7.148, -1.841], [-6.377, -10.386, -1.841], [-3.188, -1.955, -1.841], [-3.188, -10.386, -1.841], [-6.377, -1.955, -1.841], [-7.971, -7.789, -0.92], [-7.971, -9.746, -0.92], [-4.783, -7.789, -0.92], [-4.783, -9.746, -0.92], [-4.783, -2.595, -0.92], [-4.783, -4.552, -0.92], [-1.594, -2.595, -0.92], [-1.594, -4.552, -0.92], [-4.783, -5.192, 0.92], [-4.783, -7.148, 0.92], [-1.594, -5.192, 0.92], [-7.971, -7.148, 0.92], [-4.783, -10.386, 0.92], [-1.594, -1.955, 0.92], [-7.971, -10.386, 0.92], [-4.783, -1.955, 0.92], [-6.377, -7.789, 1.841], [-6.377, -9.746, 1.841], [-3.188, -7.789, 1.841], [-3.188, -9.746, 1.841], [-3.188, -2.595, 1.841], [-3.188, -4.552, 1.841], [-6.377, -2.595, 1.841], [-6.377, -4.552, 1.841], [-3.188, -5.192, 3.682], [-3.188, -7.148, 3.682], [-6.377, -5.192, 3.682], [-6.377, -7.148, 3.682], [-3.188, -10.386, 3.682], [-6.377, -1.955, 3.682], [-6.377, -10.386, 3.682], [-3.188, -1.955, 3.682], [-4.779, -7.788, 4.589], [-4.781, -9.745, 4.599], [-7.972, -7.788, 4.591], [-7.972, -9.745, 4.603], [-1.593, -2.596, 4.591], [-1.597, -4.552, 4.607], [-4.784, -2.595, 4.591], [-4.783, -4.55, 4.606], [-1.584, 0.004, 6.419], [-4.782, 0.006, 6.426], [-7.98, -5.191, 6.433], [-4.784, -5.192, 6.432], [-4.77, -7.146, 6.438], [-7.97, -7.147, 6.444], [-1.596, -1.953, 6.448], [-4.788, -1.952, 6.448], [-6.366, -9.744, 7.332], [-6.367, -7.786, 7.329], [-6.383, -4.544, 7.35], [-3.186, -9.747, 7.366], [-3.194, -2.605, 7.336], [-6.378, -2.594, 7.35], [-3.182, -7.784, 7.358], [-3.197, -4.557, 7.376], [-3.163, -0.002, 9.136], [-6.36, -7.132, 9.167], [-6.366, -0.004, 9.188], [-6.405, -5.183, 9.169], [-3.206, -1.967, 9.214], [-3.205, -5.175, 9.224], [-3.171, -7.132, 9.228], [-6.383, -1.968, 9.255], [-1.616, -2.591, 9.996], [-7.939, -9.779, 10.064], [-4.773, -9.716, 10.09], [-4.787, -2.574, 10.095], [-1.605, -4.469, 10.082], [-4.779, -7.742, 10.124], [-4.818, -4.471, 10.106], [-7.95, -7.792, 10.156], [-4.552, -0.071, 11.797], [-4.659, -1.947, 11.88], [-5.201, -5.026, 11.866], [-4.908, -10.127, 11.914], [-1.541, -4.526, 12.006], [-7.107, -7.07, 12.391], [-2.904, -2.284, 12.616], [-4.534, -7.314, 12.93], [-5.784, -2.649, 13.285], [-9.227, -9.228, 13.408], [-6.492, -9.146, 14.048], [-3.881, -4.717, 14.098], [-1.345, -0.869, 14.324], [-2.197, -6.786, 14.461], [-1.344, -4.277, 15.246], [-4.128, -8.549, 15.553], [-3.393, -2.352, 15.359], [-5.938, -6.483, 15.215], [-5.26, -0.398, 15.456], [-0.814, -2.002, 16.698], [-3.425, -6.083, 16.693], [-5.949, -10.288, 16.616], [-5.264, -4.05, 16.52], [-7.804, -8.222, 16.64], [-3.326, -9.902, 17.749], [-2.75, -3.673, 17.834], [-5.361, -7.715, 17.859], [-4.608, -1.622, 17.907], [-7.212, -5.693, 17.773], [-2.697, -7.416, 19.056], [-2.098, -1.197, 19.025], [-4.618, -5.348, 19.149], [-7.2, -9.499, 19.18], [-6.499, -3.344, 18.976], [-2.136, -5.061, 20.337], [-4.582, -9.122, 19.989], [-3.966, -2.862, 20.42], [-6.582, -6.96, 20.351], [-5.957, -0.809, 20.16]]}, "structure_relaxed_in_r2scan": {"lattice_angstrom": [[-6.377, 0.0, 0.0], [-3.188, -10.388, 0.0], [0.557, 0.382, 37.25]], "species": ["Al", "Al", "Al", "Al", "Al", "Al", "Al", "Al", "Al", "Al", "Al", "N", "N", "Al", "Ga", "N", "Ga", "N", "N", "N", "Al", "Ga", "N", "N", "Ga", "Ga", "N", "Ga", "Ga", "N", "Ga", "N", "N", "N", "Ga", "N", "Ga", "Ga", "N", "Ga", "Ga", "N", "Ga", "Ga", "N", "N", "N", "N", "N", "N", "Ga", "Ga", "Ga", "Ga", "Ga", "N", "Ga", "N", "Ga", "N", "Ga", "N", "Ga", "N", "Ga", "N", "Ga", "N", "Ga", "N", "Ga", "N", "Ga", "N", "Ga", "N", "Ga", "N", "Ga", "N", "Ga", "N", "Ga", "N", "Ga", "N", "Ga", "N", "Ga", "N", "Ga", "N", "Ga", "N", "Ga", "N", "Ga", "N", "Ga", "N", "Ga", "N", "Ga", "N", "Ga", "N", "Ga", "N", "Ga", "N", "Ga", "N", "Ga", "N", "Ga", "N", "Ga", "N", "Ga", "Ga", "Ga", "Ga", "N", "N", "N", "N", "N", "Ga", "N", "N", "Ga", "Ga", "Ga", "N", "Ga", "N", "Ga", "Ga", "N", "Ga", "N", "N", "Al", "N", "N", "Al", "N", "Ga", "N", "Ga", "Al", "N", "Al", "Al", "Al", "Al", "Al", "Al", "Al", "Al", "Al", "Al", "Al", "Al", "Al", "Al", "Al", "Al", "Al", "Al", "Al", "Al", "Al", "Al", "Al", "Al", "Al", "Al", "Al", "Al", "Al", "Al", "Al", "Al", "Al", "Al", "Al", "Al", "Al"], "cartesian_positions_angstrom": [[-1.878, -3.3, -15.981], [-6.354, -5.134, -15.546], [-3.023, -9.672, -15.434], [-6.707, -9.743, -15.241], [-3.458, -1.961, -14.538], [-6.177, -2.296, -14.609], [-3.264, -7.367, -14.012], [-6.34, -7.401, -14.013], [-6.378, -4.93, -12.916], [-3.168, -4.893, -13.012], [-6.373, 0.02, -12.785], [-6.409, -1.902, -12.761], [-3.173, -1.857, -12.669], [-3.192, 0.057, -12.685], [-7.986, -7.814, -12.036], [-1.597, -4.434, -12.014], [-4.789, -7.837, -12.002], [-4.765, -4.5, -12.012], [-4.761, -9.82, -11.888], [-7.995, -9.812, -11.876], [-1.597, -2.517, -11.9], [-4.794, -2.527, -11.852], [-7.976, -7.148, -10.173], [-4.78, -7.156, -10.162], [-7.976, -5.189, -10.168], [-4.774, -5.2, -10.158], [-1.589, -1.984, -10.089], [-1.586, -0.027, -10.047], [-4.794, -0.008, -10.039], [-4.792, -1.961, -10.019], [-6.381, -7.79, -9.229], [-3.186, -4.568, -9.222], [-6.376, -4.575, -9.229], [-6.374, -9.745, -9.166], [-3.186, -7.79, -9.22], [-3.194, -9.742, -9.149], [-3.18, -2.612, -9.163], [-6.389, -2.62, -9.153], [-6.378, -7.157, -7.381], [-6.377, -5.205, -7.373], [-3.187, -5.202, -7.37], [-3.188, -7.153, -7.376], [-3.188, -0.001, -7.33], [-6.379, -0.003, -7.322], [-3.185, -1.96, -7.335], [-6.382, -1.962, -7.329], [-4.783, -4.56, -6.452], [-1.593, -4.56, -6.45], [-7.97, -9.747, -6.424], [-4.785, -9.746, -6.422], [-4.784, -7.791, -6.448], [-7.971, -7.792, -6.447], [-4.782, -2.603, -6.427], [-1.596, -2.604, -6.42], [-1.594, -5.195, -4.601], [-7.971, -7.15, -4.608], [-4.783, -5.194, -4.602], [-4.783, -7.149, -4.608], [-7.971, -10.388, -4.589], [-4.782, -1.956, -4.595], [-4.783, -10.387, -4.588], [-1.595, -1.955, -4.591], [-3.188, -7.789, -3.682], [-3.188, -9.746, -3.682], [-6.377, -7.789, -3.682], [-6.377, -9.746, -3.682], [-6.377, -2.595, -3.682], [-6.377, -4.552, -3.682], [-3.188, -2.595, -3.682], [-3.188, -4.552, -3.682], [-6.377, -5.192, -1.841], [-6.377, -7.148, -1.841], [-3.188, -5.192, -1.841], [-3.188, -7.148, -1.841], [-6.377, -10.386, -1.841], [-3.188, -1.955, -1.841], [-3.188, -10.386, -1.841], [-6.377, -1.955, -1.841], [-7.971, -7.789, -0.92], [-7.971, -9.746, -0.92], [-4.783, -7.789, -0.92], [-4.783, -9.746, -0.92], [-4.783, -2.595, -0.92], [-4.783, -4.552, -0.92], [-1.594, -2.595, -0.92], [-1.594, -4.552, -0.92], [-4.783, -5.192, 0.92], [-4.783, -7.148, 0.92], [-1.594, -5.192, 0.92], [-7.971, -7.148, 0.92], [-4.783, -10.386, 0.92], [-1.594, -1.955, 0.92], [-7.971, -10.386, 0.92], [-4.783, -1.955, 0.92], [-6.377, -7.789, 1.841], [-6.377, -9.746, 1.841], [-3.188, -7.789, 1.841], [-3.188, -9.746, 1.841], [-3.188, -2.595, 1.841], [-3.188, -4.552, 1.841], [-6.377, -2.595, 1.841], [-6.377, -4.552, 1.841], [-3.188, -5.192, 3.682], [-3.188, -7.148, 3.682], [-6.377, -5.192, 3.682], [-6.377, -7.148, 3.682], [-3.188, -10.386, 3.682], [-6.377, -1.955, 3.682], [-6.377, -10.386, 3.682], [-3.188, -1.955, 3.682], [-4.78, -7.788, 4.596], [-4.78, -9.743, 4.589], [-7.972, -7.786, 4.6], [-7.972, -9.742, 4.592], [-1.593, -2.596, 4.6], [-1.597, -4.55, 4.597], [-4.786, -2.595, 4.598], [-4.783, -4.548, 4.594], [-1.586, 0.01, 6.424], [-4.786, 0.013, 6.429], [-7.987, -5.188, 6.438], [-4.79, -5.19, 6.432], [-4.772, -7.142, 6.428], [-7.972, -7.143, 6.437], [-1.6, -1.948, 6.442], [-4.798, -1.944, 6.437], [-6.37, -9.732, 7.316], [-6.367, -7.775, 7.344], [-6.388, -4.534, 7.334], [-3.188, -9.737, 7.353], [-3.205, -2.598, 7.339], [-6.385, -2.584, 7.366], [-3.186, -7.774, 7.372], [-3.207, -4.549, 7.36], [-3.17, 0.014, 9.131], [-6.353, -7.116, 9.16], [-6.371, 0.016, 9.192], [-6.417, -5.168, 9.166], [-3.224, -1.954, 9.183], [-3.223, -5.164, 9.226], [-3.169, -7.117, 9.213], [-6.398, -1.952, 9.253], [-1.644, -2.555, 10.011], [-7.942, -9.759, 10.053], [-4.781, -9.712, 10.072], [-4.795, -2.549, 10.108], [-1.623, -4.436, 10.047], [-4.771, -7.709, 10.174], [-4.837, -4.452, 10.107], [-7.944, -7.765, 10.168], [-4.526, -0.016, 11.796], [-4.617, -1.892, 11.889], [-5.258, -4.973, 11.872], [-4.918, -10.027, 11.915], [-1.592, -4.521, 11.966], [-7.17, -7.012, 12.412], [-2.811, -2.173, 12.54], [-4.548, -7.279, 12.851], [-5.593, -2.62, 13.378], [-9.226, -9.165, 13.394], [-6.503, -9.096, 14.082], [-3.754, -4.713, 13.982], [-1.264, -0.863, 14.295], [-2.172, -6.762, 14.58], [-1.17, -4.114, 14.89], [-4.123, -8.543, 15.596], [-3.322, -2.35, 15.306], [-5.897, -6.443, 15.205], [-5.228, -0.398, 15.448], [-0.794, -2.042, 16.709], [-3.502, -6.132, 16.822], [-5.89, -10.32, 16.678], [-5.242, -4.033, 16.392], [-7.746, -8.26, 16.7], [-3.291, -9.916, 17.807], [-2.796, -3.745, 17.901], [-5.366, -7.774, 17.974], [-4.598, -1.654, 17.882], [-7.203, -5.684, 17.638], [-2.53, -7.426, 19.223], [-2.09, -1.302, 19.074], [-4.508, -5.506, 19.409], [-7.185, -9.622, 19.361], [-6.382, -3.478, 18.973], [-2.344, -5.362, 21.198], [-4.48, -9.152, 20.094], [-3.921, -2.996, 20.452], [-6.535, -7.075, 20.488], [-5.965, -0.993, 20.149]]}}], "notes_on_the_results": {"notes": ["in cells 1 and 2 one or more of the contact's atoms have at least four N neighbours, as in their nitride, which the mixed layer's thickness can miss; the barrier is that of this reacted interface", "in cells 1 and 2 the two interfaces together hold much more N than the semiconductor's formula gives, as the search could add and remove atoms; a real contact with less N to draw on could have another barrier", "in all of its cells the two crystals have mixed, so the interface isn't abrupt: the barrier there is that of the mixed layer found, and not of the contact's own crystal and face, and the interface energy includes the heat of that reaction, as far as this thin cell and short search let it go", "the search could add or remove atoms at the chemical potentials given, as if from a reservoir, and the interface energy includes what that gained; had the two crystals been their only source, with pure elements left over, the same cells would give −0.01 J/m², or less if those elements reacted in turn"]}, "run_times": ["structure search with the learned potential PET-MAD, 2 runs (136 to 189 atoms): 703 to 779 s each on 16 vCPUs (AMD EPYC).", "r²SCAN relaxation in our DFT code, 2 runs (136 to 189 atoms): 97 to 388 s each on 16 vCPUs (AMD EPYC).", "r²SCAN single point in our DFT code (136 atoms): 423 s on 16 vCPUs (Intel Xeon).", "r²SCAN single point in our DFT code (189 atoms): 205 s on 16 vCPUs (AMD EPYC)."]}